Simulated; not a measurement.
{"formula": "Sb", "space_group": "R-3m", "property": "vacancy", "of": {"defect": "Sb vacancy", "charge": 0}, "method": {"name": "r²SCAN+rVV10 supercell, relaxed in a fixed cell", "program": "dft", "known_error": "In 25 pure metals the vacancy's energy was 0.3 eV from the measured one on average and up to 1.1 eV off; no alloy or metallic compound was checked, and of magnetic compounds only two oxides, whose O vacancies were 0.3 and 0.9 eV too high."}, "notes": ["It is in a supercell of 50 atoms that repeats every 11.3 Å.", "Its cell was run without spin, so no moment was looked for. The defect shifts the Fermi level of so small a cell, so the energy can lie 0.5 eV above a lone defect's.", "The values leave out spin–orbit coupling."], "values": {"formation_energy_with_its_atom_put_in_its_element_eV": 1.41, "the_same_with_no_atom_moved_eV": 1.66, "element_as": "rhombohedral Sb (space group R-3m)", "change_of_net_moment_muB": null}, "measured": ["Measured on Sb (rhombohedral, R-3m): vacancy formation energy 1.4 eV."], "structure": {"cell": {"a": 4.328, "c": 11.342}, "sites": [["Sb", "6c", 0, 0, 0.2333]], "relaxed_in": "r²SCAN+rVV10", "starting_structure": "a measured one from the Crystallography Open Database"}, "ground_state": {"method": "r²SCAN+rVV10", "program": "dft", "energy_above_hull_meV_per_atom": 0, "magnetic_order": "none"}, "notes_on_the_results": {"notes": ["Relaxing moves the nearest atoms: 6 Sb by 0.02 Å inwards on average.", "A learned potential (PET-OMat) gave DFT its first guess, and found no other low minimum by pushing the atoms around this vacancy."]}, "run_times": {"this_property": ["The learned potential PET-OMat, relaxations of a supercell with a vacancy (49 atoms, 1 defect position): 29 s on 16 vCPUs (AMD EPYC).", "r²SCAN+rVV10 relaxation in a fixed cell, 2 runs (3×3×3 k-mesh): 11 min (49 atoms, 7 steps) and 11 min (50 atoms, 4 steps) on 16 vCPUs.", "r²SCAN+rVV10 single point, 2 runs (2 atoms): 4 s (675 k-points) and 8 s (3,125 k-points) on 4 vCPUs (AMD EPYC).", "r²SCAN+rVV10 single point, 2 runs (49 atoms): 53 s (3×3×3 k-mesh) and 4.5 min (5×5×5 k-mesh) on 16 vCPUs.", "Together these used 7.5 vCPU-hours.", "Its runs, timed or not, include those on the perfect crystal, but not any shared ones behind its element's energy."]}}